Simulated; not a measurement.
{"formula": "LaY2C6", "space_group": "C2/m", "property": "relaxed structure and formation energy", "method": {"name": "r²SCAN", "program": "dft", "known_error": "On alloys and other crystals with few anions or none in our tests, it missed measured formation enthalpies by 0.05 eV per atom and volumes by 1.5% on average. Its competing phases and elements may have used any of our builds. Put on one zero, their energies agreed within 0.13 meV per atom in nine of ten, but about one magnetic run in fifty ended in another state."}, "notes": ["A learned potential took the relaxation's first steps, and DFT finished it. No distortion of lower symmetry was looked for, except any that an order of spins or orbitals brings, so the crystal may be unstable against one.", "The hull is built from a list of measured and predicted phases of these elements, in the same method. Most of those were relaxed by a learned potential and then loosely by DFT, which in a few left the potential's cell as it was.", "In our tests the cohesive energies of 22 transition metals missed by 0.4 eV per atom on average, and a compound carries its elements' errors in proportion.", "The states at the Fermi level are averaged over about 0.1 eV.", "A label such as C1 counts that element's sites, in the structure's order.", "Our list of phases has no other structure of this formula, so none was compared.", "The relaxed crystal is itself among the listed phases, one from the Materials Project."], "values": {"formation_energy_eV_per_atom": -0.341, "energy_above_hull_meV_per_atom": 46, "cohesive_energy_eV_per_atom": 6.77, "band_gap_eV": 0.0, "states_at_fermi_level_per_eV_per_atom": 0.28, "unenhanced_sommerfeld_coefficient_mJ_per_K2_per_mol_of_atoms": 0.65, "density_g_per_cm3": 4.8, "volume_Å3_per_atom": 14.94, "magnetic_order": "none", "dimensions_of_bonding": 3, "is_polar": false, "nearest_neighbours_Å": {"C–C": 1.29, "Y–C": 2.44, "La–C": 2.62}, "neighbours": {"La": "10 C (2 at 2.62, 4 at 2.82 and 4 at 2.86 Å), 2 La at 3.75 Å and 2 Y at 3.83 Å", "Y": "10 C at 2.44 to 2.75 Å, 3 Y (1 at 3.71 and 2 at 3.75 Å) and 1 La at 3.83 Å", "C1": "1 C at 1.29 Å and 5 Y (1 at 2.47, 2 at 2.68 and 2 at 2.75 Å)", "C2": "1 C at 1.29 Å, 3 La (1 at 2.62 and 2 at 2.82 Å) and 2 Y at 2.66 Å", "C3": "1 C at 1.29 Å, 3 Y (1 at 2.44 and 2 at 2.70 Å) and 2 La at 2.86 Å"}, "lowest_mixture_of_other_formulas": [{"formula": "Y4C7", "space_group": "P2_1/c", "share_of_atoms": 0.611, "formation_energy_eV_per_atom": -0.451, "structure_is_from": "the Materials Project"}, {"formula": "LaC2", "space_group": "I4/mmm", "share_of_atoms": 0.25, "formation_energy_eV_per_atom": -0.322, "structure_is_from": "the Materials Project"}, {"formula": "LaC4", "space_group": "C2/m", "share_of_atoms": 0.139, "formation_energy_eV_per_atom": -0.221, "structure_is_from": "our own calculations"}], "energy_above_that_mixture_meV_per_atom": 46}, "structure": {"cell": {"a": 7.408, "b": 3.746, "c": 9.799, "beta": 98.54}, "sites": [["La", "2a", 0, 0, 0], ["Y", "4i", 0.3326, 0, 0.3391], ["C", "4i", 0.0704, 0, 0.4685], ["C", "4i", 0.2649, 0, 0.8497], ["C", "4i", 0.4012, 0, 0.7814]], "relaxed_in": "r²SCAN", "before_relaxation": {"source": "a calculated one from the Materials Project", "space_group": "C2/m", "cell": {"a": 7.384, "b": 3.745, "c": 9.922, "beta": 98.54}, "sites": [["La", "2a", 0, 0, 0], ["Y", "4i", 0.3312, 0, 0.336], ["C", "4i", 0.0701, 0, 0.4677], ["C", "4i", 0.2649, 0, 0.8507], ["C", "4i", 0.4023, 0, 0.782]]}}, "notes_on_the_results": {"notes": ["Through its 10 C, La shares faces with 2 La and 2 Y, and edges with 4 La and 8 Y. Through its 10 C, Y shares faces with 1 La and 3 Y, and edges with 4 La and 8 Y.", "The formation energy is relative to double hcp La, hcp Y (ferromagnetic in r²SCAN, unlike the real metal; the moments lower that metal by about 40 meV per Y atom) and graphite.", "No lower state came from starting with parallel spins."]}, "run_times": {"relaxation_and_ground_state": ["The learned potential PET-MAD, first guess at the structure, which DFT may not use (9 atoms): 9 s on 4 vCPUs (AMD EPYC).", "r²SCAN single point, 4 runs (9 atoms): from 8 s (72 k-points, spin-polarised) to 11 s (240 k-points, spin-polarised, light settings) on 4 vCPUs (AMD EPYC), summing to 38 s.", "r²SCAN single point (9 atoms, 735 k-points): 8 s on 16 vCPUs (AMD EPYC).", "r²SCAN relaxation, 2 runs (9 atoms): 11 s (288 k-points, 6 steps) and 17 s (735 k-points, 5 steps) on 16 vCPUs (AMD EPYC).", "r²SCAN single point with band energies (9 atoms, 363 k-points, bands at 432 k-points): 10 s on 16 vCPUs (AMD EPYC).", "Together these used 15 vCPU-minutes."]}}